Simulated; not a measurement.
{"pair": "Rb–Ir", "atomic_numbers": [37, 77], "series": ["Short-range repulsion between Rb and another atom", "Short-range repulsion between Ir and another atom"], "about": "The energy of two neutral atoms as they're pushed together, over that of the separate atoms in the same method. It sets how an ion scatters and slows in plasma etching, sputtering and implantation. Each value is that of the lowest electronic state found with the nuclei at rest. A real collision can be too fast to stay in that state, and can eject electrons, and in a solid the neighbours change the last few eV.", "method": "All-electron calculations in PySCF, spin-unrestricted, with scalar relativity (spin-free X2C), Gaussian nuclei, density fitting and no spin–orbit coupling. The basis is Dyall's uncontracted all-electron triple-zeta one, to which we added even-tempered diffuse functions, and d and f functions in its gaps. It has no counterpoise correction. Of the functionals, r²SCAN is the main one, and only ωB97M-V has a term for dispersion.", "search": "At each distance r²SCAN searched the spins and the numbers of filled σ, π, δ and φ orbitals, in the like double-zeta basis, with real orbitals and the symmetry C2v. It moved one electron at a time, tried the neighbouring distances' configurations and orbitals, and tried opposite spins on the two atoms. The other methods ranked up to twelve of its configurations within 2 eV of its lowest, in that basis. Its own lowest few and each of theirs were then run in the triple-zeta basis, where each method gives its lowest. They all start from r²SCAN's orbitals, so they can miss a state that it puts higher or lacks, as where Hartree–Fock would part the two spins further, or slide into another of the same symmetry. No solution's stability was tested, so one may be a saddle point, and too high. For each free atom, up to eight within 2 eV were run in every method. A d-block atom was also run from every high-spin filling of its s and d orbitals, and of their hybrids. Under about 100 eV, Hartree–Fock then made a like search of its own for the pair, and gives the lower of its two results. MP2 and CCSD(T) weren't run on that search's states.", "correlated_methods": "CCSD(T) is unrestricted MP2 in the triple-zeta basis, plus the difference between CCSD(T) and MP2 in the double-zeta one, without its highest empty orbitals. For the pair it's the lowest over the configurations that are lowest in r²SCAN, ωB97M-V or MP2. A run with an amplitude over 0.6 has broken down, and isn't counted, for the pair or for an atom. CCSD(T) also needs the same Hartree–Fock determinant in both bases. So under 100 eV it isn't given where a jump in the difference between their MP2 correlation energies suggests otherwise, as at about 0.2% of points. MP2 and CCSD(T) correlate the outer 18 of the 114 electrons, and are given only at distances where a gap still lies between those and the rest. In MP2 tests of four heavy pairs that freeze shallow shells, that raised the repulsion by up to 4% at 20 to 110 eV, and by up to 16% at a few eV.", "formulas": "ZBL, Kr–C and Molière aren't calculations of this pair. They're the general screened Coulomb formulas that simulators of sputtering and implantation use, with the last two on Firsov's screening length, as in SDTrimSP's manual (Mutzke et al., report IPP 2019-02).", "numerical_checks": "A sample of 89 pairs was searched again, about twice as widely. Atoms with open d shells are the hardest to search, and there is one such atom in 39 of those pairs, and two in 14. Of the sample's 1845 distances, the second search was over 0.05 eV lower at 5 (at worst by 0.08 eV, for Mg–La at 2.2 Å, or 4% of its energy of 2.11 eV), and the first at 4 (at worst by 0.12 eV, for Br–Zr at 2 Å, or 7.1% of its energy of -1.67 eV). At 24 test geometries of 12 pairs, a much finer grid, exact integrals on the same density, and dropping fewer nearly dependent functions each moved r²SCAN's repulsion by at most 0.004 eV, and at most 0.7%.", "lab_check": "This sort of pair hasn't been checked against measurements, which we have only for pairs of noble gases. Pairs of noble gases missed our check against 26 curves of 14 pairs, which were fitted to the scattering of fast beams between 1954 and 1974, and mostly come from one review (Leonas, Sov. Phys. Usp. 15, 266 (1973)). At the middles of those curves, from 0.4 to 78 eV, r²SCAN's closest approach is off by a mean 5.4% (the mark was 5%, the signed mean is +3.7% and the worst 13%), CCSD(T)'s by 5.4% and the ZBL formula's by 9.7%. In its changes between pairs, of a mean 0.61 Å, r²SCAN is off by 21% (the mark was a third), with the right sign in 219 of the 222 over 0.1 Å.", "doubts": ["All the methods lack spin–orbit coupling, which is strong in Ir. In rough tests of six pairs with W, Pt, Pb or Bi (smeared r²SCAN without spin, in the double-zeta basis), it raised the repulsion by 8 to 48% at 2 to 5 eV, and moved it by up to 5% near 35 eV, and by at most 0.6% over 200 eV. So the last few eV are probably too low, and the free atom's spin needn't be the real one's."], "free_atoms_in_r²SCAN": {"Rb": {"spin": 1, "highest_filled_level_eV": -2.49}, "Ir": {"spin": 3, "highest_filled_level_eV": -5.71}}, "energies_eV": [{"distance_Å": 0.35, "r²SCAN": 9674.3, "LDA": 9652.4, "PBE0": 9668.8, "ωB97M-V": 9674.2, "Hartree–Fock": 9683.4, "ZBL": 10579.3, "Kr–C": 9519.0, "Molière": 10873.5}, {"distance_Å": 0.4, "r²SCAN": 6659.0, "LDA": 6640.3, "PBE0": 6654.8, "ωB97M-V": 6659.0, "Hartree–Fock": 6668.5, "ZBL": 7276.7, "Kr–C": 6485.3, "Molière": 7749.6}, {"distance_Å": 0.45, "r²SCAN": 4690.0, "LDA": 4673.7, "PBE0": 4686.6, "ωB97M-V": 4689.8, "Hartree–Fock": 4699.3, "ZBL": 5147.2, "Kr–C": 4538.6, "Molière": 5639.4}, {"distance_Å": 0.5, "r²SCAN": 3328.5, "LDA": 3315.1, "PBE0": 3325.8, "ωB97M-V": 3328.3, "Hartree–Fock": 3335.2, "MP2": 3328.6, "CCSD(T)": 3330.2, "ZBL": 3724.2, "Kr–C": 3247.5, "Molière": 4167.1}, {"distance_Å": 0.6, "r²SCAN": 1761.0, "LDA": 1751.6, "PBE0": 1759.5, "ωB97M-V": 1761.0, "Hartree–Fock": 1765.6, "MP2": 1759.2, "CCSD(T)": 1760.8, "ZBL": 2055.0, "Kr–C": 1752.7, "Molière": 2350.6}, {"distance_Å": 0.7, "r²SCAN": 1010.5, "LDA": 1003.1, "PBE0": 1009.8, "ωB97M-V": 1011.0, "Hartree–Fock": 1016.2, "MP2": 1009.6, "CCSD(T)": 1011.2, "ZBL": 1195.4, "Kr–C": 997.6, "Molière": 1366.8}, {"distance_Å": 0.8, "r²SCAN": 608.2, "LDA": 601.9, "PBE0": 607.8, "ωB97M-V": 608.9, "Hartree–Fock": 614.9, "MP2": 608.0, "CCSD(T)": 609.8, "ZBL": 723.2, "Kr–C": 589.9, "Molière": 811.9}, {"distance_Å": 0.9, "r²SCAN": 371.5, "LDA": 366.3, "PBE0": 371.4, "ωB97M-V": 372.3, "Hartree–Fock": 378.1, "MP2": 371.5, "CCSD(T)": 373.2, "ZBL": 451.5, "Kr–C": 358.5, "Molière": 490.1}, {"distance_Å": 1.0, "r²SCAN": 228.6, "LDA": 224.3, "PBE0": 228.5, "ωB97M-V": 229.3, "Hartree–Fock": 234.7, "MP2": 228.3, "CCSD(T)": 230.0, "ZBL": 289.3, "Kr–C": 222.3, "Molière": 299.5}, {"distance_Å": 1.1, "r²SCAN": 142.0, "LDA": 138.4, "PBE0": 142.0, "ωB97M-V": 142.7, "Hartree–Fock": 147.7, "MP2": 141.4, "CCSD(T)": 143.1, "ZBL": 189.7, "Kr–C": 140.0, "Molière": 184.9}, {"distance_Å": 1.2, "r²SCAN": 88.98, "LDA": 85.83, "PBE0": 88.99, "ωB97M-V": 89.61, "Hartree–Fock": 94.36, "MP2": 88.2, "CCSD(T)": 89.82, "ZBL": 127.0, "Kr–C": 89.14, "Molière": 115.1}, {"distance_Å": 1.3, "r²SCAN": 55.79, "LDA": 52.95, "PBE0": 55.8, "ωB97M-V": 56.37, "Hartree–Fock": 60.97, "MP2": 54.9, "CCSD(T)": 56.48, "ZBL": 86.59, "Kr–C": 57.28, "Molière": 72.15}, {"distance_Å": 1.4, "r²SCAN": 34.67, "LDA": 32.08, "PBE0": 34.68, "ωB97M-V": 35.21, "Hartree–Fock": 39.66, "MP2": 33.72, "CCSD(T)": 35.25, "ZBL": 60.06, "Kr–C": 37.08, "Molière": 45.5}, {"distance_Å": 1.5, "r²SCAN": 21.14, "LDA": 18.75, "PBE0": 21.16, "ωB97M-V": 21.63, "Hartree–Fock": 25.94, "MP2": 20.16, "CCSD(T)": 21.63, "ZBL": 42.31, "Kr–C": 24.14, "Molière": 28.84}, {"distance_Å": 1.6, "r²SCAN": 12.51, "LDA": 10.3, "PBE0": 12.53, "ωB97M-V": 12.94, "Hartree–Fock": 17.11, "MP2": 11.54, "CCSD(T)": 12.92, "ZBL": 30.22, "Kr–C": 15.8, "Molière": 18.36}, {"distance_Å": 1.8, "r²SCAN": 3.795, "LDA": 1.859, "PBE0": 3.83, "ωB97M-V": 4.092, "Hartree–Fock": 8.006, "MP2": 2.871, "CCSD(T)": 4.063, "ZBL": 15.98, "Kr–C": 6.849, "Molière": 7.526}, {"distance_Å": 2.0, "r²SCAN": 0.706, "LDA": -0.907, "PBE0": 0.869, "ωB97M-V": 0.989, "Hartree–Fock": 3.921, "MP2": -0.012, "CCSD(T)": 0.976, "ZBL": 8.784, "Kr–C": 3.008, "Molière": 3.124}, {"distance_Å": 2.2, "r²SCAN": -0.858, "LDA": -1.971, "PBE0": -0.621, "ωB97M-V": -0.467, "Hartree–Fock": 2.041, "MP2": -0.699, "CCSD(T)": -0.415, "ZBL": 4.973, "Kr–C": 1.334, "Molière": 1.31}, {"distance_Å": 2.4, "r²SCAN": -1.56, "LDA": -2.417, "PBE0": -1.289, "ωB97M-V": -1.187, "Hartree–Fock": 0.979, "MP2": -1.368, "CCSD(T)": -1.178, "ZBL": 2.879, "Kr–C": 0.597, "Molière": 0.554}], "closest_approach": {"about": "The turning point of a head-on collision with that energy in the centre-of-mass frame, by interpolating each method's energies.", "values": [{"energy_eV": 1, "distance_Å": {"r²SCAN": 1.973, "LDA": 1.844, "PBE0": 1.987, "ωB97M-V": 1.999, "Hartree–Fock": 2.394, "MP2": 1.898, "CCSD(T)": 1.998, "ZBL": 2.804, "Kr–C": 2.272, "Molière": 2.262}, "formulas'_errors_in_%_of_r²SCAN's_distance": {"ZBL": 42.1, "Kr–C": 15.1, "Molière": 14.6}, "of_the_methods_but_Hartree–Fock": {"spread_in_%_of_r²SCAN's_distance": 7.9, "against_ZBL": "all stop the atoms closer together"}}, {"energy_eV": 3, "distance_Å": {"r²SCAN": 1.837, "LDA": 1.755, "PBE0": 1.84, "ωB97M-V": 1.852, "Hartree–Fock": 2.082, "MP2": 1.794, "CCSD(T)": 1.85, "ZBL": 2.385, "Kr–C": 2.001, "Molière": 2.009}, "formulas'_errors_in_%_of_r²SCAN's_distance": {"ZBL": 29.8, "Kr–C": 8.9, "Molière": 9.4}, "of_the_methods_but_Hartree–Fock": {"spread_in_%_of_r²SCAN's_distance": 5.3, "against_ZBL": "all stop the atoms closer together"}}, {"energy_eV": 10, "distance_Å": {"r²SCAN": 1.64, "LDA": 1.605, "PBE0": 1.641, "ωB97M-V": 1.647, "Hartree–Fock": 1.74, "MP2": 1.624, "CCSD(T)": 1.647, "ZBL": 1.956, "Kr–C": 1.709, "Molière": 1.736}, "formulas'_errors_in_%_of_r²SCAN's_distance": {"ZBL": 19.2, "Kr–C": 4.2, "Molière": 5.8}, "of_the_methods_but_Hartree–Fock": {"spread_in_%_of_r²SCAN's_distance": 2.6, "against_ZBL": "all stop the atoms closer together"}}, {"energy_eV": 30, "distance_Å": {"r²SCAN": 1.43, "LDA": 1.413, "PBE0": 1.43, "ωB97M-V": 1.433, "Hartree–Fock": 1.466, "MP2": 1.423, "CCSD(T)": 1.433, "ZBL": 1.602, "Kr–C": 1.449, "Molière": 1.491}, "formulas'_errors_in_%_of_r²SCAN's_distance": {"ZBL": 12.1, "Kr–C": 1.4, "Molière": 4.3}, "of_the_methods_but_Hartree–Fock": {"spread_in_%_of_r²SCAN's_distance": 1.4, "against_ZBL": "all stop the atoms closer together"}}, {"energy_eV": 100, "distance_Å": {"r²SCAN": 1.175, "LDA": 1.168, "PBE0": 1.175, "ωB97M-V": 1.176, "Hartree–Fock": 1.187, "MP2": 1.173, "CCSD(T)": 1.177, "ZBL": 1.262, "Kr–C": 1.174, "Molière": 1.23}, "formulas'_errors_in_%_of_r²SCAN's_distance": {"ZBL": 7.4, "Kr–C": -0.1, "Molière": 4.7}, "of_the_methods_but_Hartree–Fock": {"spread_in_%_of_r²SCAN's_distance": 0.7, "against_ZBL": "all stop the atoms closer together"}}, {"energy_eV": 300, "distance_Å": {"r²SCAN": 0.944, "LDA": 0.941, "PBE0": 0.944, "ωB97M-V": 0.944, "Hartree–Fock": 0.948, "MP2": 0.944, "CCSD(T)": 0.945, "ZBL": 0.992, "Kr–C": 0.937, "Molière": 1.0}, "formulas'_errors_in_%_of_r²SCAN's_distance": {"ZBL": 5.1, "Kr–C": -0.7, "Molière": 5.9}, "of_the_methods_but_Hartree–Fock": {"spread_in_%_of_r²SCAN's_distance": 0.5, "against_ZBL": "all stop the atoms closer together"}}, {"energy_eV": 1000, "distance_Å": {"r²SCAN": 0.702, "LDA": 0.701, "PBE0": 0.702, "ωB97M-V": 0.702, "Hartree–Fock": 0.703, "MP2": 0.702, "CCSD(T)": 0.702, "ZBL": 0.735, "Kr–C": 0.7, "Molière": 0.76}, "formulas'_errors_in_%_of_r²SCAN's_distance": {"ZBL": 4.7, "Kr–C": -0.3, "Molière": 8.2}, "of_the_methods_but_Hartree–Fock": {"spread_in_%_of_r²SCAN's_distance": 0.2, "against_ZBL": "all stop the atoms closer together"}}, {"energy_eV": 3000, "distance_Å": {"r²SCAN": 0.516, "LDA": 0.515, "PBE0": 0.515, "ωB97M-V": 0.516, "Hartree–Fock": 0.516, "MP2": 0.515, "CCSD(T)": 0.515, "ZBL": 0.535, "Kr–C": 0.512, "Molière": 0.557}, "formulas'_errors_in_%_of_r²SCAN's_distance": {"ZBL": 3.8, "Kr–C": -0.6, "Molière": 8.0}, "of_the_methods_but_Hartree–Fock": {"spread_in_%_of_r²SCAN's_distance": 0.1, "against_ZBL": "all stop the atoms closer together"}}]}, "momentum_transfer_cross_section": {"about": "The classical scattering integral of 1 − cos θ over the impact area, at that energy in the centre-of-mass frame, by our own quadrature. A calculated curve counts only where it's positive, so the pair's attraction is left out. The nuclear stopping is the energy that the moving atom loses to one at rest, integrated over the impact area, and so is that area times half its loss in a head-on collision. It's for the elements' mean masses, and leaves out electronic stopping.", "values": [{"energy_eV": 100, "area_Å²": {"r²SCAN": 4.92, "LDA": 4.86, "PBE0": 4.92, "ωB97M-V": 4.93, "MP2": 4.91, "CCSD(T)": 4.94, "ZBL": 5.76, "Kr–C": 4.92, "Molière": 5.32}, "formulas'_errors_in_%_of_r²SCAN's_area": {"ZBL": 17.0, "Kr–C": -0.1, "Molière": 8.2}, "nuclear_stopping": {"Rb on Ir": {"energy_in_the_laboratory_eV": 144, "eV_Å²": {"r²SCAN": 303.0, "ZBL": 355.0}}, "Ir on Rb": {"energy_in_the_laboratory_eV": 325, "eV_Å²": {"r²SCAN": 681.0, "ZBL": 797.0}}}}, {"energy_eV": 300, "area_Å²": {"r²SCAN": 3.26, "LDA": 3.24, "PBE0": 3.26, "ωB97M-V": 3.26, "MP2": 3.26, "CCSD(T)": 3.27, "ZBL": 3.62, "Kr–C": 3.21, "Molière": 3.61}, "formulas'_errors_in_%_of_r²SCAN's_area": {"ZBL": 11.2, "Kr–C": -1.4, "Molière": 10.7}, "nuclear_stopping": {"Rb on Ir": {"energy_in_the_laboratory_eV": 433, "eV_Å²": {"r²SCAN": 602.0, "ZBL": 669.0}}, "Ir on Rb": {"energy_in_the_laboratory_eV": 975, "eV_Å²": {"r²SCAN": 1350.0, "ZBL": 1500.0}}}}, {"energy_eV": 1000, "area_Å²": {"r²SCAN": 1.88, "LDA": 1.88, "PBE0": 1.88, "ωB97M-V": 1.89, "MP2": 1.89, "CCSD(T)": 1.89, "ZBL": 2.05, "Kr–C": 1.86, "Molière": 2.16}, "formulas'_errors_in_%_of_r²SCAN's_area": {"ZBL": 8.8, "Kr–C": -1.6, "Molière": 14.8}, "nuclear_stopping": {"Rb on Ir": {"energy_in_the_laboratory_eV": 1445, "eV_Å²": {"r²SCAN": 1160.0, "ZBL": 1260.0}}, "Ir on Rb": {"energy_in_the_laboratory_eV": 3249, "eV_Å²": {"r²SCAN": 2610.0, "ZBL": 2840.0}}}}, {"energy_eV": 3000, "area_Å²": {"r²SCAN": 1.04, "LDA": 1.04, "PBE0": 1.04, "ωB97M-V": 1.04, "MP2": 1.04, "CCSD(T)": 1.04, "ZBL": 1.13, "Kr–C": 1.03, "Molière": 1.22}, "formulas'_errors_in_%_of_r²SCAN's_area": {"ZBL": 8.7, "Kr–C": -0.7, "Molière": 17.9}, "nuclear_stopping": {"Rb on Ir": {"energy_in_the_laboratory_eV": 4334, "eV_Å²": {"r²SCAN": 1920.0, "ZBL": 2090.0}}, "Ir on Rb": {"energy_in_the_laboratory_eV": 9747, "eV_Å²": {"r²SCAN": 4310.0, "ZBL": 4690.0}}}}]}, "electronic_states": {"about": "In r²SCAN. The screening is the energy as a share of the bare nuclei's repulsion. The spin is the excess of electrons with one spin over those with the other, or 2S. Where S² is well over S(S + 1), the determinant mixes several spin states, and its spin needn't be the true ground state's. Other methods' spins are given where their lowest configuration's differs. A dipole is positive if the second atom's end is. The next configuration's energy is over the lowest's, and is given only where one that was run lies within 1 eV. It has to differ in its numbers of σ, π, δ or φ electrons, or of doubly filled orbitals.", "values": [{"distance_Å": 0.35, "screening": 0.0825, "electrons": "40 σ, 47 π, 22 δ, 5 φ", "spin": 4, "S²": 6.05, "highest_filled_level_eV": -3.38, "dipole_D": -2.41, "spin_in_other_methods": {"Hartree–Fock": 2}, "next_configuration_eV": 0.35, "starts_tried": 26}, {"distance_Å": 0.4, "screening": 0.0649, "electrons": "41 σ, 48 π, 21 δ, 4 φ", "spin": 2, "S²": 2.01, "highest_filled_level_eV": -4.0, "dipole_D": -3.29, "starts_tried": 18}, {"distance_Å": 0.45, "screening": 0.0514, "electrons": "42 σ, 48 π, 20 δ, 4 φ", "spin": 0, "S²": 0.0, "highest_filled_level_eV": -3.84, "dipole_D": -2.61, "starts_tried": 14}, {"distance_Å": 0.5, "screening": 0.0406, "electrons": "42 σ, 48 π, 20 δ, 4 φ", "spin": 0, "S²": 0.0, "highest_filled_level_eV": -3.93, "dipole_D": 1.24, "starts_tried": 10}, {"distance_Å": 0.6, "screening": 0.0258, "electrons": "42 σ, 48 π, 20 δ, 4 φ", "spin": 0, "S²": 0.0, "highest_filled_level_eV": -3.43, "dipole_D": 3.45, "starts_tried": 8}, {"distance_Å": 0.7, "screening": 0.0172, "electrons": "42 σ, 48 π, 20 δ, 4 φ", "spin": 0, "S²": 0.0, "highest_filled_level_eV": -3.47, "dipole_D": 2.24, "starts_tried": 8}, {"distance_Å": 0.8, "screening": 0.0119, "electrons": "42 σ, 48 π, 20 δ, 4 φ", "spin": 0, "S²": 0.0, "highest_filled_level_eV": -3.95, "dipole_D": 0.17, "starts_tried": 6}, {"distance_Å": 0.9, "screening": 0.00815, "electrons": "42 σ, 48 π, 20 δ, 4 φ", "spin": 0, "S²": 0.0, "highest_filled_level_eV": -5.27, "dipole_D": -0.62, "starts_tried": 5}, {"distance_Å": 1.0, "screening": 0.00557, "electrons": "42 σ, 48 π, 20 δ, 4 φ", "spin": 0, "S²": 0.0, "highest_filled_level_eV": -6.32, "dipole_D": -0.14, "starts_tried": 5}, {"distance_Å": 1.1, "screening": 0.00381, "electrons": "42 σ, 48 π, 20 δ, 4 φ", "spin": 0, "S²": 0.0, "highest_filled_level_eV": -5.96, "dipole_D": 0.37, "starts_tried": 5}, {"distance_Å": 1.2, "screening": 0.0026, "electrons": "42 σ, 48 π, 20 δ, 4 φ", "spin": 0, "S²": 0.0, "highest_filled_level_eV": -5.7, "dipole_D": 0.55, "starts_tried": 5}, {"distance_Å": 1.3, "screening": 0.00177, "electrons": "42 σ, 48 π, 20 δ, 4 φ", "spin": 0, "S²": 0.0, "highest_filled_level_eV": -5.5, "dipole_D": 0.43, "starts_tried": 6}, {"distance_Å": 1.4, "screening": 0.00118, "electrons": "42 σ, 48 π, 20 δ, 4 φ", "spin": 0, "S²": 0.0, "highest_filled_level_eV": -5.34, "dipole_D": 0.08, "starts_tried": 7}, {"distance_Å": 1.5, "screening": 0.000773, "electrons": "42 σ, 48 π, 20 δ, 4 φ", "spin": 0, "S²": 0.0, "highest_filled_level_eV": -5.21, "dipole_D": -0.45, "starts_tried": 11}, {"distance_Å": 1.6, "screening": 0.000488, "electrons": "42 σ, 48 π, 20 δ, 4 φ", "spin": 0, "S²": 0.0, "highest_filled_level_eV": -4.62, "dipole_D": -1.07, "starts_tried": 12}, {"distance_Å": 1.8, "screening": 0.000167, "electrons": "42 σ, 48 π, 20 δ, 4 φ", "spin": 0, "S²": 0.0, "highest_filled_level_eV": -3.74, "dipole_D": -2.45, "next_configuration_eV": 0.93, "starts_tried": 14}, {"distance_Å": 2.0, "screening": 3.44e-05, "electrons": "43 σ, 48 π, 19 δ, 4 φ", "spin": 2, "S²": 2.02, "highest_filled_level_eV": -3.86, "dipole_D": -5.79, "spin_in_other_methods": {"LDA": 0, "PBE0": 0, "ωB97M-V": 0, "MP2": 0, "CCSD(T)": 0}, "next_configuration_eV": 0.13, "starts_tried": 16}, {"distance_Å": 2.2, "screening": -4.6e-05, "electrons": "43 σ, 48 π, 19 δ, 4 φ", "spin": 2, "S²": 2.02, "highest_filled_level_eV": -4.17, "dipole_D": -6.53, "next_configuration_eV": 0.76, "starts_tried": 17}, {"distance_Å": 2.4, "screening": -9.13e-05, "electrons": "43 σ, 48 π, 19 δ, 4 φ", "spin": 2, "S²": 2.02, "highest_filled_level_eV": -3.97, "dipole_D": -7.28, "next_configuration_eV": 0.48, "starts_tried": 18}]}, "convergence_with_the_basis": [{"distance_Å": 0.5, "r²SCAN_eV": {"double_zeta": 3353.7, "triple_zeta": 3328.5, "quadruple_zeta": 3324.8}, "triple_over_quadruple_in_%": 0.1}, {"distance_Å": 0.9, "r²SCAN_eV": {"double_zeta": 374.8, "triple_zeta": 371.5, "quadruple_zeta": 369.4}, "triple_over_quadruple_in_%": 0.6}, {"distance_Å": 1.4, "r²SCAN_eV": {"double_zeta": 35.42, "triple_zeta": 34.67, "quadruple_zeta": 34.43}, "triple_over_quadruple_in_%": 0.7}, {"distance_Å": 1.8, "r²SCAN_eV": {"double_zeta": 3.955, "triple_zeta": 3.795, "quadruple_zeta": 3.726}, "triple_over_quadruple_in_%": 1.9}], "against_VASP": {"about": "How close VASP's PAW files can come. These are other runs than those above: r²SCAN without spin and with Fermi smearing of 0.3 eV, for the pair and its atoms, so that both codes treat spin and occupations alike. The values are free energies. VASP had its PBE-made files, a cubic box of 11 Å and the stated cutoff. Its error is against PySCF with all electrons, and includes those of its frozen cores, its overlapping spheres, its cutoff and its box, and that of PySCF's basis. The box's reached 3.5% in tests with Cs, at 3 eV. VASP's error is given as a percentage only where the all-electron repulsion is over 3 eV. A null is a run that didn't converge or finish, as VASP's may not where its spheres overlap far.", "values": [{"distance_Å": 1.1, "all_electrons_eV": 141.5, "VASP_eV": {"Rb_pv and Ir at 400 eV": 92.28, "Rb_sv and Ir at 400 eV": 103.2, "Rb_sv_GW and Ir_sv_GW at 900 eV": 146.4}, "error_in_%": {"Rb_pv and Ir at 400 eV": -34.8, "Rb_sv and Ir at 400 eV": -27.1, "Rb_sv_GW and Ir_sv_GW at 900 eV": 3.4}}, {"distance_Å": 1.2, "all_electrons_eV": 88.47, "VASP_eV": {"Rb_pv and Ir at 400 eV": 62.84, "Rb_sv and Ir at 400 eV": 70.81, "Rb_sv_GW and Ir_sv_GW at 900 eV": 95.36}, "error_in_%": {"Rb_pv and Ir at 400 eV": -29.0, "Rb_sv and Ir at 400 eV": -20.0, "Rb_sv_GW and Ir_sv_GW at 900 eV": 7.8}}, {"distance_Å": 1.3, "all_electrons_eV": 55.27, "VASP_eV": {"Rb_pv and Ir at 400 eV": 42.52, "Rb_sv and Ir at 400 eV": 49.52, "Rb_sv_GW and Ir_sv_GW at 900 eV": 59.76}, "error_in_%": {"Rb_pv and Ir at 400 eV": -23.1, "Rb_sv and Ir at 400 eV": -10.4, "Rb_sv_GW and Ir_sv_GW at 900 eV": 8.1}}, {"distance_Å": 1.4, "all_electrons_eV": 34.15, "VASP_eV": {"Rb_pv and Ir at 400 eV": 28.47, "Rb_sv and Ir at 400 eV": 33.83, "Rb_sv_GW and Ir_sv_GW at 900 eV": 36.21}, "error_in_%": {"Rb_pv and Ir at 400 eV": -16.6, "Rb_sv and Ir at 400 eV": -0.9, "Rb_sv_GW and Ir_sv_GW at 900 eV": 6.0}}, {"distance_Å": 1.5, "all_electrons_eV": 20.61, "VASP_eV": {"Rb_pv and Ir at 400 eV": 18.71, "Rb_sv and Ir at 400 eV": 21.98, "Rb_sv_GW and Ir_sv_GW at 900 eV": 21.29}, "error_in_%": {"Rb_pv and Ir at 400 eV": -9.3, "Rb_sv and Ir at 400 eV": 6.6, "Rb_sv_GW and Ir_sv_GW at 900 eV": 3.3}}, {"distance_Å": 1.6, "all_electrons_eV": 11.97, "VASP_eV": {"Rb_pv and Ir at 400 eV": 11.95, "Rb_sv and Ir at 400 eV": 13.53, "Rb_sv_GW and Ir_sv_GW at 900 eV": 12.12}, "error_in_%": {"Rb_pv and Ir at 400 eV": -0.2, "Rb_sv and Ir at 400 eV": 13.0, "Rb_sv_GW and Ir_sv_GW at 900 eV": 1.2}}, {"distance_Å": 1.8, "all_electrons_eV": 3.164, "VASP_eV": {"Rb_pv and Ir at 400 eV": 4.234, "Rb_sv and Ir at 400 eV": 4.104, "Rb_sv_GW and Ir_sv_GW at 900 eV": 3.195}, "error_in_%": {"Rb_pv and Ir at 400 eV": 33.8, "Rb_sv and Ir at 400 eV": 29.7, "Rb_sv_GW and Ir_sv_GW at 900 eV": 1.0}}, {"distance_Å": 2.0, "all_electrons_eV": -0.072, "VASP_eV": {"Rb_pv and Ir at 400 eV": 0.849, "Rb_sv and Ir at 400 eV": 0.385, "Rb_sv_GW and Ir_sv_GW at 900 eV": -0.018}}, {"distance_Å": 2.2, "all_electrons_eV": -1.234, "VASP_eV": {"Rb_pv and Ir at 400 eV": -0.648, "Rb_sv and Ir at 400 eV": -1.014, "Rb_sv_GW and Ir_sv_GW at 900 eV": -1.174}}, {"distance_Å": 2.4, "all_electrons_eV": -1.786, "VASP_eV": {"Rb_pv and Ir at 400 eV": -1.442, "Rb_sv and Ir at 400 eV": -1.666, "Rb_sv_GW and Ir_sv_GW at 900 eV": -1.728}}]}, "run_times": ["a free atom's levels in PySCF, in r²SCAN and then Hartree–Fock, to choose its frozen core, 2 runs (1 atoms): 5 to 10 s each on 16 vCPUs (AMD EPYC).", "all-electron runs of a free atom in PySCF: a search of its configurations in r²SCAN, and then LDA, PBE0, ωB97M-V, Hartree–Fock, MP2 and CCSD(T), 2 runs (1 atoms): 30 to 340 s each on 16 vCPUs (AMD EPYC).", "all-electron runs of the pair at each distance in PySCF: a search of its configurations in r²SCAN, and then LDA, PBE0, ωB97M-V, Hartree–Fock, MP2 and CCSD(T) (2 atoms): 7,179 s on 32 vCPUs (AMD EPYC).", "a search of the pair's configurations, in all-electron Hartree–Fock in PySCF (2 atoms): 3,431 s on 32 vCPUs (AMD EPYC).", "all-electron runs of a free atom in PySCF, from each high-spin filling of its s and d orbitals: r²SCAN, LDA, PBE0, ωB97M-V, Hartree–Fock, MP2 and CCSD(T) (1 atoms): 779 s on 16 vCPUs (AMD EPYC).", "all-electron r²SCAN single points without spin in PySCF, of the pair and its atoms (2 atoms): 281 s on 16 vCPUs (Intel Xeon)."]}